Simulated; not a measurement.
{"formula": "Ta5NbRh2", "space_group": "P-4m2", "property": "Bader charges", "method": {"name": "r²SCAN, with Bader's analysis of the density", "program": "our DFT code", "known_error": "In our tests on over 100 crystals, our DFT code's and VASP's mean charges of an element differed by 0.01 e in the median, and by about 0.3 e at most, in perchlorates, where our DFT code's match a calculation with all the electrons."}, "notes": ["A Bader charge is not an oxidation state: in a salt it's usually smaller, and in an alloy it also counts how the atoms share the space.", "Our own script averages the atoms' charges, and gives any maximum of the density on a bond between two like atoms of a non-metal or metalloid to those atoms.", "Electrons between the atoms, as in an electride, count as an atom's unless the density has a maximum there.", "The values leave out spin–orbit coupling."], "values": {"mean_charges_e": {"Ta": 0.6, "Nb": 0.67, "Rh": -1.82}, "mean_basin_volumes_Å3": {"Ta": 15.8, "Nb": 15.0, "Rh": 20.8}}, "structure": {"cell": {"a": 5.149, "c": 5.123}, "sites": [["Ta", "1a", 0, 0, 0], ["Ta", "4k", 0.2503, 0.5, 0.2496], ["Nb", "1d", 0, 0, 0.5], ["Rh", "2g", 0, 0.5, 0.7516]], "relaxed_in": "r²SCAN", "starting_structure": "a calculated one from the Open Quantum Materials Database"}, "ground_state": {"method": "r²SCAN", "program": "our DFT code", "energy_above_hull_meV_per_atom": 0, "magnetic_order": "none"}, "run_times": {"this_property": ["Our DFT code, r²SCAN single point with Bader charges (8 atoms, 640 k-points): 53 s on 4 vCPUs (AMD EPYC)."]}}